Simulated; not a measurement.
{"formula": "FeNi4Al5", "space_group": "P4/mmm", "property": "magnetic ground state among collinear orders", "method": {"name": "r²SCAN", "program": "dft", "known_error": "On metals of V to Ni other than oxides and halides in our tests, it told rightly whether a magnet has a net moment or is an antiferromagnet in 82 of 96, made strong magnets' net moments 14% too large on average, and gave moments to 13 of 22 that have no magnetic order. Its competing phases and elements may have used any of our builds. Put on one zero, their energies agreed within 0.13 meV per atom in nine of ten, but about one magnetic run in fifty ended in another state."}, "notes": ["The moments are spins alone, and a site's is that within a sphere whose radius is about 0.4 of its atom's shortest bond.", "r²SCAN puts the magnetic metals Cr, Fe and Co too low in energy beside many of their compounds, so one that has been made can seem unstable, most of all where that element is among its competing phases.", "Plain r²SCAN's moments in the antiferromagnetic metals that we tested were about right where the measured ones are large, but 1 to 2 μB too high where those are about 2 μB or less. Plain r²SCAN also gives moments, small or large, to many metals that have no magnetic order."], "caution": "Some of these results are doubtful; see the notes after them.", "values": {"magnetic_order": "antiferromagnetic", "kind_of_order_is_decided_in_this_method": true, "net_moment_μB_per_formula_unit": 0.0, "site_moments_μB": {"Fe": [2.29, -2.29]}, "list_of_orders": [{"order": "parallel spins", "energy_meV_per_magnetic_atom": 0}, {"order": "spins opposed in none of the Fe–Fe pairs at 2.83 Å and all at 14.89 Å", "energy_meV_per_magnetic_atom": 2.3}, {"order": "the ground state's order (spins opposed in half of the Fe–Fe pairs at 2.83 Å and all at 14.89 Å)", "energy_meV_per_magnetic_atom": 6.1}, {"order": "spins opposed in all of the Fe–Fe pairs at 2.83 Å and none at 14.89 Å", "energy_meV_per_magnetic_atom": 42}]}, "structure": {"cell": {"a": 2.851, "c": 14.664}, "sites": [["Fe", "1a", 0, 0, 0], ["Ni", "2g", 0, 0, 0.2053], ["Ni", "2g", 0, 0, 0.4015], ["Al", "1d", 0.5, 0.5, 0.5], ["Al", "2h", 0.5, 0.5, 0.1067], ["Al", "2h", 0.5, 0.5, 0.3038]], "relaxed_in": "r²SCAN", "starting_structure": "a calculated one from the Alexandria database"}, "ground_state": {"method": "r²SCAN", "program": "dft", "energy_above_hull_meV_per_atom": 23}, "notes_on_the_results": {"notes": ["By their coarse meshes of k-points, the list's energies can be several meV off.", "Spins are opposed in half of the Fe–Fe pairs at 2.85 Å and in all at 4.03 Å. The spins form alternating (101) layers, 2.8 Å apart.", "This is the lowest state found from 18 collinear starts. The list's distances and energies, per Fe, are from rougher runs with fewer k-points, on one structure close to the final one. With the two compared states relaxed and with the full k-points, this state lies 18.3 meV per Fe below parallel spins.", "In its magnetic order, a distortion strains the crystal by up to 1.4%, which is averaged out in the structure that is given."]}}